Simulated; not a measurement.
{"series": "Ce on Cd's site in different crystals", "what_changes": "the host, in order of its band gap", "about": "These values are gathered from the members' own records, and the series may have further members that aren't given here. A pair of members is compared in the methods that have both. The methods disagree on it if two put it in opposite orders, each by more than any stated margin, and it's otherwise too close to tell if one is within that margin. Signs are counted likewise. A percentage is null where the mean size is within the margin. Agreement between methods doesn't show that they're right.", "quantities": [{"quantity": "formation energy from the elements at 0 K, with the Fermi level in mid-gap, in eV", "methods_and_checks": ["The guest comes from its element at 0 K, and any atom that it replaces returns to its own, so no compound limits their chemical potentials. The Fermi level is in the middle of HSE06's gap, and each method has its own lowest charge there. The elements have r²SCAN's structures and magnetic orders in each method, but for weak moments and moves worth under 0.05 eV, and any change that r²SCAN found in a larger supercell is added in each. Unless it's noted otherwise, the r²SCAN and rev-vdW-DF2 values are VASP's, shifted by our DFT code's difference from it on single points in r²SCAN. The HSE06 value comes from the same code and supercells as its levels, with no dispersion forces. The rev-vdW-DF2 value comes from single points in VASP on r²SCAN's structures and spins, at each charge within 0.5 eV of the lowest in r²SCAN. HSE06's and rev-vdW-DF2's formation energies haven't been checked against measurements."], "members": [{"member": "CdSe (P6_3mc)", "r²SCAN+rVV10": -2.7, "rev-vdW-DF2": -2.03}, {"member": "CdTe (F-43m)", "r²SCAN+rVV10": -1.64, "rev-vdW-DF2": -1.14}, {"member": "CdS (F-43m)", "r²SCAN": -3.14, "rev-vdW-DF2": -2.45}, {"member": "CdS (P6_3mc)", "r²SCAN+rVV10": -3.11, "rev-vdW-DF2": -2.55}, {"member": "Mg3CdTe4 (P-43m)", "note": "HSE06's value rests on elemental Ce, and a hybrid is poorly suited to a metal with partly filled d bands.", "r²SCAN+rVV10": -1.4, "HSE06": -2.25, "rev-vdW-DF2": -0.71}], "agreement": {"margin": 0.1, "all methods": {"on_each_member's_sign": {"agree": 5, "disagree": 0}, "on_each_pair's_order": {"agree": 6, "disagree": 0}}, "r²SCAN+rVV10 against rev-vdW-DF2": {"on_each_member's_sign": {"agree": 4, "disagree": 0}, "on_each_pair's_order": {"agree": 6, "disagree": 0}, "mean_difference": -0.605, "mean_absolute_difference_as_percent_of_the_mean_size": 37.6, "mean_absolute_difference_in_changes_between_members_as_percent_of_their_mean_size": 10.6}}}]}